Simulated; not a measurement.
{"formula": "CrP3O9", "space_group": "P2_1/c", "property": "surface energy and band edges", "of": {"face": "(0 0 1)", "termination": "O (out of 3 O), with CrO (out of CrO3) at 0.18 Å, O at 0.36 Å, O at 0.48 Å, P at 0.87 Å, P at 0.97 Å, half a plane of O at 1.23 Å, O at 2.14 Å, O (out of CrO2) at 2.30 Å, 2 O (out of 3 O) at 2.45 Å and P at 3.08 Å beneath it as cut"}, "method": {"name": "r²SCAN+U (U = 1 eV on Cr) on a slab, with HSE06 for the band edges that are marked so", "program": "dft", "known_error": "Magnets with a gap are untested, and on ten faces of other crystals ionisation energies were on average 0.8 eV too low in r²SCAN and 0.4 eV off in HSE06, and up to 1.7 and 1.1 too low. No slab in those tests had a U."}, "notes": ["The slab was started in the crystal's magnetic order, and no other was tried at the face.", "The band edges are the crystal's own, and leave out the face's states in the gap.", "The moments are sizes, for each element's outermost atoms, however deep those lie. Each is within a sphere whose radius is about 0.4 of its atom's shortest bond, so a change in that bond at the face changes the value by that alone.", "The cut isn't flat, but goes round some atoms.", "The cut breaks 6.3 Cr–O (1.96 to 1.98 Å) bonds per nm², for the two new faces together.", "With a U, the d or f electrons at a face may have several states, and no other was sought.", "The slab is bare and stoichiometric. A learned potential (PET-OMat) chose its cut and starting positions, from which r²SCAN+U relaxed it, with its middle held. A reconstruction may have been missed.", "The remaining notes are on the crystal's structure and ground state.", "In our tests on oxides, the gap in r²SCAN with a U missed measured ones by 0.5 eV on average, and was about as often too wide as too narrow.", "r²SCAN+U can choose the wrong magnetic order, or give one to a crystal that really has none."], "caution": "The crystal's structure or ground state is in some doubt; see the notes after the results.", "structure": {"cell": {"a": 6.249, "b": 15.288, "c": 8.342, "beta": 105.94}, "sites": [["Cr", "4e", 0.1181, 0.1371, 0.376], ["P", "4e", 0.1498, 0.0444, 0.7208], ["P", "4e", 0.2067, 0.1609, 0.0161], ["P", "4e", 0.4126, 0.6127, 0.208], ["O", "4e", 0.0531, 0.0111, 0.3397], ["O", "4e", 0.0666, 0.1533, 0.1339], ["O", "4e", 0.1621, 0.0744, 0.9051], ["O", "4e", 0.1729, 0.1221, 0.6193], ["O", "4e", 0.183, 0.2377, 0.9047], ["O", "4e", 0.1976, 0.6595, 0.1442], ["O", "4e", 0.3698, 0.5138, 0.2536], ["O", "4e", 0.4339, 0.1124, 0.4002], ["O", "4e", 0.4648, 0.1518, 0.113]], "relaxed_in": "r²SCAN+U (U = 1 eV on Cr)", "starting_structure": "a measured one from the Crystallography Open Database", "slab": {"atoms": 156, "thickness_A": 24.1, "surface_cell": {"a": 6.25, "b": 15.29, "gamma": 90.0}}}, "values": {"surface_energy_J_per_m2": 0.92, "ionisation_energy_eV": 7.26, "electron_affinity_eV": 3.53, "ionisation_energy_hse06_eV": 8.27, "electron_affinity_hse06_eV": 2.93, "gap_at_face_eV": 0.96, "filled_surface_states_above_valence_top_eV": 0.48, "empty_surface_states_below_conduction_bottom_eV": 2.3, "tensile_surface_stress_averaged_over_directions_N_per_m": 0.3, "outer_atoms_move_out_from_slab_middle_A": {"O": -0.05}, "moment_within_spheres_of_topmost_atoms_μB": {"Cr": 2.29}, "their_moment_within_spheres_in_the_crystal_μB": {"Cr": 2.43}}, "ground_state": {"method": "r²SCAN+U", "program": "dft", "energy_above_hull_meV_per_atom": 0, "magnetic_order": "antiferromagnetic", "kind_of_order_is_decided_in_this_method": false}, "notes_on_the_results": {"notes": ["The remaining notes are on the crystal's structure and ground state.", "The magnetic order is undecided, since the lowest states are too close to rank with confidence.", "The gap depends on the order: in r²SCAN+U and on the same k-points, another state, with a net moment of 3.0 μB per formula unit, has a gap that is 0.07 eV narrower."]}, "run_times": {"this_property": ["The learned potential PET-OMat, first guess at the structure, which DFT may not use (52 atoms): 13 s on 4 vCPUs (Intel Xeon).", "The learned potential PET-OMat, screening and relaxations of candidate slabs, 6 runs: from 10 s (at most 96 atoms) to 22 min (at most 200 atoms, 13 faces) on 16 vCPUs, summing to 30 min.", "r²SCAN+U relaxation in a fixed cell, 7 runs (spin-polarised, cell with vacuum): from 1.8 min (52 atoms, 6 k-points, 6 steps) to 11 min (104 atoms, 6 k-points, 8 steps) on 16 vCPUs, summing to 43 min.", "r²SCAN+U single point, 12 runs (spin-polarised): from 11 s (52 atoms, 4 k-points, cell with vacuum) to 12 min (156 atoms, 10 k-points, cell with vacuum) on 16 vCPUs, summing to 49 min.", "r²SCAN+U single point with band energies, 5 runs (spin-polarised): from 9 s (52 atoms, 10 k-points, bands at 1 k-point) to 11 min (156 atoms, 36 k-points, bands at 17 k-points, cell with vacuum) on 16 vCPUs, summing to 28 min.", "HSE06 single point with band energies (52 atoms, 10 k-points, bands at 3 k-points, spin-polarised): 3.5 min on 32 vCPUs (Intel Xeon).", "HSE06 single point, 3 runs (spin-polarised, cell with vacuum): from 55 s (52 atoms, 4 k-points) to 20 min (104 atoms, 8 k-points) on 16 vCPUs (AMD EPYC), summing to 32 min.", "Together these used 50 vCPU-hours.", "These runs were for 3 cuts of its faces together."]}}